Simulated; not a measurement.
{"formula": "Ni3IrZn4", "space_group": "Pmmm", "property": "optical response and colour of a metal", "method": {"name": "r²SCAN", "program": "dft", "known_error": "In our tests on 21 metals, its reflectance near 633 nm missed the measured one by 4 percentage points in the median, but by 19 to 28 in copper, TiN and AuAl₂, and in an earlier test by 38 in VN."}, "notes": ["The spectrum is that of independent particles, without local fields or spin–orbit coupling. The free electrons' damping isn't calculated, but taken as 0.1 eV. The transitions between bands are smeared by 0.1 eV, and their lifetimes, which would smooth peaks and dips, are left out.", "A reflectance is a flat surface's at normal incidence, and the colour is that of its mirror reflection in daylight. They and ε are means over polarisations. The film is free-standing and has that mean ε, and the sunlight is AM1.5G. The sphere is far smaller than the wavelength, and a value for a range is a mean over photon energy.", "The lowest plasmon is taken as the first energy at which ε₁ rises through zero with an ε₂ under 2, or under 5 if that zero is sharp. The strongest peak of energy loss can lie far higher. Over 8 eV ε₁ often grazes zero, so the plasmon can be many eV wide, and another zero could have counted. Its energy hasn't been tested against measurement."], "values": {"unscreened_plasma_energy_of_free_electrons_eV": 4.83, "least_unscreened_plasma_energy_over_polarisations_eV": 4.5, "polarisation_of_plasmon_and_onset": "along a", "lowest_plasmon_eV": 13.51, "interband_onset_eV": null, "reflectance_percent": {"450 nm": 49, "550 nm": 60, "633 nm": 61, "650 nm": 61}, "permittivity_at_633_nm": {"ε1": -6.6, "ε2": 19}, "interband_ε2": {"0.5 eV": 43, "0.75 eV": 33, "1 eV": 33, "1.25 eV": 28, "1.5 eV": 27, "2 eV": 19, "3 eV": 8.7, "5 eV": 9.7}, "plasmonic_quality_−ε1/ε2_at_633_nm": 0.34, "colour_CIELAB": {"L*": 81, "a*": -3, "b*": 10, "C*": 10}, "sunlight_absorbed_by_an_opaque_piece_percent": 39, "daylight_through_a_10_nm_film_percent": 27, "width_of_hyperbolic_range_eV": 0.0, "absorption_of_a_small_sphere_in_water_um2_per_um3": {"400 to 700 nm": 22, "700 to 1350 nm": 5.1}, "mean_interband_ε2_from_800_to_2500_nm": 32}, "structure": {"cell": {"a": 3.036, "b": 4.012, "c": 7.973}, "sites": [["Ni", "1a", 0, 0, 0], ["Ni", "2r", 0, 0.5, 0.2441], ["Ir", "1c", 0, 0, 0.5], ["Zn", "1f", 0.5, 0.5, 0], ["Zn", "1h", 0.5, 0.5, 0.5], ["Zn", "2s", 0.5, 0, 0.2401]], "relaxed_in": "r²SCAN", "starting_structure": "a calculated one from the Alexandria database"}, "ground_state": {"method": "r²SCAN", "program": "dft", "energy_above_hull_meV_per_atom": 4, "magnetic_order": "none"}, "notes_on_the_results": {"notes": ["The free electrons' plasma energy is 4.83 eV (5.3 along a, 4.6 along b and 4.5 along c). The plasmon is given for light polarised along a, where the crystal conducts best. That polarisation's ε₁ first rises through zero at 3.41 eV, but with an ε₂ of 7.6 that is too damped to count as a plasmon. The lowest zero that is sharp, or has little loss, is the plasmon at 13.51 eV.", "Up to 8 eV, the mean ε₂ of the transitions between bands has a local peak of 12 at 4.8 eV. For light polarised along a, the ε₂ of the transitions between bands is already over 1 at 0.3 eV, the lowest energy that is looked at, so no onset is given. A clear window, in which it stays under 1 just above the plasmon, is looked for only where the plasmon lies under 5 eV.", "At 633 nm, depending on the polarisation, it reflects 64% along a, 59% along b and 59% along c, a contrast of 5 points.", "Between 0.5 and 5 eV, a small sphere of it in water absorbs with its most prominent peak at 3.56 eV, where its cross-section for each volume is 41 μm² per μm³ and ε is −0.08 + 7.3i for the polarisation that absorbs most. By 5 eV that cross-section has risen further, to 52. The sphere's plasmon needs ε₁ near −3.5 and a small ε₂.", "From 6.39 eV to 6.93 eV, ε₁ is negative for one polarisation and positive for another, and that is the widest of several such stretches. But to count as hyperbolic it has to be larger in size than ε₂ in both, and no such range is 0.05 eV wide. Within that stretch it comes nearest at 6.60 eV, where ε is 0.07 + 5.8i along a, −0.33 + 6.0i along b and 0.35 + 5.5i along c."]}, "run_times": {"this_property": ["r²SCAN single point with independent-particle optics (8 atoms, 616 k-points, 308-point k-mesh for the optics, 113 bands, k·p interpolation between the k-points): 2.3 min on 4 vCPUs (AMD EPYC)."]}}